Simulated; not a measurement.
{"formula": "Sr3ZnNiO6", "space_group": "R-3c", "property": "electric field gradients and quadrupole couplings", "method": {"name": "r²SCAN+U (U = 2.4 eV on Ni)", "program": "our DFT code", "known_error": "In our tests on 74 crystals, none a known magnet or with a U, 83 quadrupole couplings lay typically 10% from the measured ones, but small ones can be far off, and in four salts with nearly degenerate d orbitals Fe's Mössbauer splittings were mostly 1.6 to 3 times too large."}, "notes": ["The gradients are for atoms at rest. Vzz is the tensor's principal value of largest size. A coupling is the size of eQVzz/h, for the isotope's tabulated quadrupole moment Q (Stone, IAEA, INDC(NDS)-0833, 2021).", "The gradient at Ni is less sure than the known error says. In our repeats of gradients over 0.3 × 10²¹ V/m² that passed our other checks, our DFT code's and VASP's sizes differed by over a quarter at 17 of 48 sites of Ni and 12 of 44 of Ir, against 4% of all others.", "The remaining notes are on the crystal's structure and ground state.", "In a compound of low-spin Fe, Co or Ni without moments, the gap in r²SCAN+U can be too wide as well as too narrow."], "caution": "Some of these results are doubtful; see the notes after them.", "structure": {"cell": {"a": 9.498, "c": 10.833}, "sites": [["Sr", "18e", 0.3652, 0, 0.25], ["Zn", "6a", 0, 0, 0.25], ["Ni", "6b", 0, 0, 0], ["O", "36f", 0.0196, 0.1675, 0.3926]], "relaxed_in": "r²SCAN+U (U = 2.4 eV on Ni)", "starting_structure": "a guess, made by putting other elements into another crystal's structure, and relaxing or resizing it with learned potentials"}, "values": {"sites": {"Sr": {"Vzz_1e21_V_per_m2": -6.3, "asymmetry": 0.95, "isotope": "87Sr", "quadrupole_coupling_size_MHz": 46.5, "highest_NQR_line_MHz": 7.14}, "Zn": {"Vzz_1e21_V_per_m2": -4.9, "asymmetry": 0.0, "Vzz_axis": "along c", "isotope": "67Zn", "quadrupole_coupling_size_MHz": 14.5, "highest_NQR_line_MHz": 4.34}, "Ni": {"Vzz_1e21_V_per_m2": 1.21, "asymmetry": 0.0, "isotope": "61Ni", "quadrupole_coupling_size_MHz": 4.76, "highest_NQR_line_MHz": 2.38}, "O": {"Vzz_1e21_V_per_m2": 10.5, "asymmetry": 0.41, "isotope": "17O", "quadrupole_coupling_size_MHz": 6.5, "highest_NQR_line_MHz": 1.89}}}, "ground_state": {"method": "r²SCAN+U", "program": "our DFT code", "energy_above_hull_meV_per_atom": 0, "magnetic_order": "none"}, "notes_on_the_results": {"notes": ["Where the asymmetry is near 1, Vzz's sign and axis say little."]}, "run_times": {"this_property": ["Our DFT code, r²SCAN+U single point with electric field gradients (22 atoms, 128 k-points): 20 s on 4 vCPUs (AMD EPYC)."]}}